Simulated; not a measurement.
{"material": "amorphous Y₀.₆Ga₀.₄O₁.₅ on monolayer MoTe₂", "family": "amorphous insulators on monolayer channels", "design": {"channel": "MoTe2", "host": "Y", "guest": "Ga", "share": 0.4, "nitrogen": 0}, "what": "one periodic stack of amorphous Y₀.₆Ga₀.₄O₁.₅ and monolayer MoTe₂, with two interfaces", "formula": "Ga23Mo12Y35H8O91Te24", "method": "A stack is periodic, with one perfect trigonal prismatic sheet of 12 formula units between the two faces of a film of the insulator. The film was melted and quenched alone by the learned potential PET-MAD, with every mass set to 25 u, and four hydrogens on each face, which extra anions balance (two H₂O in an oxide). Restraints kept it within 21 Å, the anions apart, and each hydrogen on an anion near its face. That potential, with D3's dispersion, laid the sheet on the film and set the stack's height. Then r²SCAN+rVV10 relaxed its atoms for up to about eight steps at Γ, and r²SCAN at one other k-point lined up the sheet and the film's middle by the potentials at their atoms. The insulator's edges are medians over 6 cells of the glass alone, which PET-MAD quenched and r²SCAN relaxed. They are from PBE0 with 1/ε∞ of exact exchange, in one snapshot of PET-MAD's zero-point and 300 K vibrations. The sheet is cut from the 2H crystal, as r²SCAN+rVV10 relaxes that. Its edges are the free sheet's in HSE06, each moved as spin–orbit coupling moves r²SCAN's. The code is our DFT code, but for the crystal, the spin–orbit shifts and the glass's ε∞, which are VASP's.", "check_against_measurements": {"summary": "This method failed its check, against 20 barriers for holes by photoemission on MoS₂ and WS₂ of one or more layers. A change of insulator was 1.31 eV off (root mean square), where 0.5 was allowed and predicting no change gives 1.28. The values were 1.0 eV off, and the worst, one each of TiO₂ and ZnO, 2.5 eV. Three changes of channel on silica were 0.95 eV off, against 0.57. Six conduction edges by internal photoemission were from 0.4 eV too low to 1.4 eV too high. These figures are from before hydrogen was tethered to the anions in the melt. The channel's gap, which the barrier for electrons subtracts, is unchecked, as are the density, the permittivity and the bonds.", "properties": {}}, "caveats": ["The barriers rest on the dipoles of the film's faces, which the potential and the assumed amount of hydrogen set, and the standard errors leave that out. The potential feels no long-range field, and nothing keeps a film unpolarised. So a stack's barriers are for the film's middle, between faces whose own can differ by 2 eV. An insulator that is grown on a sheet may meet it quite differently, and its screening of the sheet's gap isn't included.", "A stack has a gap if r²SCAN gives it over 0.3 eV at its one k-point. The others are averaged in, and the mean is unsound if they are the majority.", "By our own rule, a cell is partly crystallised if its cations' strongest Bragg peak is over half a perfect crystal's. Glassy ones have 0.15 to 0.4 of it, and some lie between.", "The hybrid's gaps of these glasses can miss those of real films by about 2 eV either way. Silica's is 9.9 eV against a measured 8.9 (Afanas'ev and Stesmans, 2000).", "The quick quench leaves defects in some films, such as molecules of water, or silicon with under four anions."], "this_stack": {"electron_barrier_ev": 2.01, "hole_barrier_ev": 2.099, "r2scan_gap_at_one_k_point_ev": 1.516}, "mean_of_all_stacks": {"electron_barrier_ev": 1.876, "hole_barrier_ev": 2.233, "percent_with_a_gap": 100.0}, "partly_crystallised": false, "strongest_bragg_peak_of_the_cations": 0.189, "closest_pair_across_without_hydrogen": {"atoms": "Te–O", "angstrom": 2.99}, "hydrogens_on_no_anion": 0, "oxygens_with_two_or_more_hydrogens": 0, "quench_ps": 14.4, "structure_from_learned_potential": {"lattice_angstrom": [[12.271, 0.0, 0.0], [-6.135, 10.627, 0.0], [0.0, 0.0, 25.664]], "sites_fractional": [["Mo", 0.1533, 0.6612, 0.07], ["Te", 0.8196, 0.3267, 0.0005], ["Te", 0.8202, 0.3222, 0.1406], ["Mo", 0.3201, 0.993, 0.0709], ["Te", 0.9829, 0.6566, 0.002], ["Te", 0.9875, 0.6588, 0.1417], ["Mo", 0.1533, 0.1601, 0.0714], ["Te", 0.8205, 0.8254, 0.0011], ["Te", 0.8194, 0.827, 0.1412], ["Mo", 0.3181, 0.491, 0.0685], ["Te", 0.9871, 0.1581, 0.0004], ["Te", 0.9867, 0.1602, 0.1412], ["Mo", 0.4856, 0.8302, 0.0683], ["Te", 0.1517, 0.4928, 0.9993], ["Te", 0.1538, 0.4942, 0.1379], ["Mo", 0.4856, 0.3248, 0.0713], ["Te", 0.1517, 0.9923, 0.002], ["Te", 0.1538, 0.9928, 0.1411], ["Mo", 0.6537, 0.6603, 0.0708], ["Te", 0.3198, 0.3235, 0.0004], ["Te", 0.3199, 0.3282, 0.1411], ["Mo", 0.8198, 0.9931, 0.0708], ["Te", 0.488, 0.6602, 0.9998], ["Te", 0.4805, 0.6622, 0.1362], ["Mo", 0.6531, 0.1591, 0.0701], ["Te", 0.3175, 0.8276, 0.9989], ["Te", 0.3203, 0.8272, 0.1404], ["Mo", 0.8202, 0.4911, 0.0722], ["Te", 0.4861, 0.1595, 0.0006], ["Te", 0.4869, 0.1583, 0.141], ["Mo", 0.9855, 0.8249, 0.0717], ["Te", 0.6539, 0.492, 0.0022], ["Te", 0.6525, 0.4911, 0.1411], ["Mo", 0.9863, 0.3251, 0.0698], ["Te", 0.6555, 0.9948, 0.9995], ["Te", 0.6514, 0.9924, 0.1399], ["O", 0.429, 0.4306, 0.5017], ["Y", 0.8872, 0.0856, 0.6467], ["O", 0.8753, 0.5313, 0.8376], ["O", 0.2466, 0.8696, 0.4771], ["Y", 0.7554, 0.5092, 0.6646], ["O", 0.9423, 0.7869, 0.7973], ["O", 0.3402, 0.3704, 0.3082], ["O", 0.0243, 0.8066, 0.9021], ["O", 0.2953, 0.6948, 0.5171], ["Ga", 0.3317, 0.8278, 0.2981], ["Ga", 0.8358, 0.6521, 0.7589], ["O", 0.7959, 0.7031, 0.6951], ["Y", 0.8778, 0.3037, 0.2991], ["O", 0.9867, 0.4835, 0.3357], ["Ga", 0.849, 0.0786, 0.5328], ["Ga", 0.2679, 0.829, 0.7877], ["Ga", 0.7456, 0.027, 0.3081], ["O", 0.5411, 0.3979, 0.6794], ["Y", 0.5139, 0.767, 0.3999], ["Y", 0.8175, 0.5303, 0.5471], ["O", 0.8567, 0.2514, 0.3842], ["O", 0.7075, 0.9546, 0.3754], ["Y", 0.9228, 0.4493, 0.4173], ["Ga", 0.4462, 0.8498, 0.5169], ["O", 0.9461, 0.1352, 0.7381], ["O", 0.1979, 0.5111, 0.77], ["O", 0.4032, 0.9878, 0.2774], ["O", 0.0966, 0.4057, 0.2646], ["O", 0.7247, 0.8519, 0.6404], ["O", 0.4995, 0.1518, 0.6268], ["O", 0.1568, 0.7295, 0.3085], ["O", 0.1437, 0.3687, 0.3631], ["O", 0.2186, 0.1029, 0.5195], ["O", 0.9634, 0.3916, 0.7166], ["O", 0.2382, 0.7832, 0.7182], ["Y", 0.5429, 0.4665, 0.2966], ["O", 0.2121, 0.5464, 0.667], ["O", 0.9131, 0.1397, 0.2919], ["O", 0.3309, 0.9879, 0.8169], ["Y", 0.3399, 0.3828, 0.3983], ["O", 0.9936, 0.5364, 0.5239], ["O", 0.4744, 0.1981, 0.5233], ["O", 0.4621, 0.2875, 0.7927], ["O", 0.8258, 0.0595, 0.463], ["Y", 0.9746, 0.9642, 0.7581], ["O", 0.0905, 0.2269, 0.6404], ["O", 0.1698, 0.4485, 0.554], ["O", 0.4621, 0.8027, 0.656], ["Ga", 0.5891, 0.8149, 0.802], ["O", 0.9561, 0.0303, 0.8384], ["O", 0.9989, 0.8194, 0.5395], ["O", 0.6797, 0.8913, 0.2619], ["Ga", 0.3658, 0.1389, 0.5801], ["O", 0.6839, 0.7485, 0.45], ["O", 0.5761, 0.6964, 0.3323], ["O", 0.5218, 0.7565, 0.5526], ["Y", 0.1695, 0.7774, 0.3991], ["Y", 0.3213, 0.6295, 0.5963], ["Y", 0.9433, 0.6237, 0.3044], ["Y", 0.0802, 0.6275, 0.6725], ["Ga", 0.0487, 0.9813, 0.5174], ["Ga", 0.3414, 0.1222, 0.7769], ["O", 0.4867, 0.646, 0.7979], ["O", 0.7545, 0.6087, 0.3163], ["O", 0.5934, 0.6384, 0.2408], ["Y", 0.135, 0.7466, 0.5401], ["O", 0.4487, 0.0973, 0.7282], ["O", 0.7192, 0.2284, 0.4961], ["Y", 0.783, 0.7899, 0.2935], ["O", 0.9216, 0.5798, 0.7293], ["O", 0.4334, 0.8387, 0.7834], ["O", 0.1334, 0.7021, 0.8229], ["O", 0.6593, 0.9691, 0.8338], ["O", 0.714, 0.0159, 0.5771], ["Y", 0.0127, 0.2171, 0.4184], ["Ga", 0.5952, 0.8689, 0.6082], ["O", 0.3383, 0.263, 0.6096], ["Y", 0.1954, 0.5588, 0.3348], ["Ga", 0.4181, 0.4242, 0.6501], ["O", 0.6953, 0.3379, 0.7166], ["Y", 0.1262, 0.3592, 0.7063], ["O", 0.4701, 0.9555, 0.5719], ["O", 0.9564, 0.7989, 0.2627], ["O", 0.532, 0.9154, 0.4579], ["O", 0.1873, 0.0774, 0.7492], ["Y", 0.681, 0.114, 0.4295], ["Ga", 0.7979, 0.2644, 0.7136], ["O", 0.1939, 0.3136, 0.4632], ["O", 0.1897, 0.9674, 0.3924], ["Ga", 0.0493, 0.9772, 0.3864], ["Ga", 0.5685, 0.3091, 0.3811], ["Y", 0.7442, 0.6057, 0.405], ["Ga", 0.5247, 0.1188, 0.3128], ["Y", 0.6848, 0.368, 0.8068], ["Y", 0.5801, 0.6148, 0.5314], ["O", 0.1365, 0.5901, 0.4145], ["O", 0.8793, 0.8636, 0.3692], ["O", 0.7419, 0.3835, 0.6009], ["O", 0.1012, 0.1345, 0.3624], ["Ga", 0.9988, 0.3853, 0.5377], ["Ga", 0.5354, 0.2419, 0.6869], ["Y", 0.8908, 0.8067, 0.6142], ["O", 0.9051, 0.2326, 0.5684], ["O", 0.5215, 0.1282, 0.3879], ["O", 0.8424, 0.4472, 0.2545], ["Y", 0.368, 0.9281, 0.6495], ["O", 0.7483, 0.1501, 0.6631], ["O", 0.3566, 0.7883, 0.366], ["O", 0.3096, 0.3584, 0.7078], ["Y", 0.4791, 0.4717, 0.7638], ["O", 0.5467, 0.2828, 0.308], ["Ga", 0.6684, 0.7459, 0.698], ["Y", 0.6673, 0.1781, 0.5763], ["O", 0.6766, 0.533, 0.7781], ["Y", 0.3362, 0.0648, 0.4542], ["O", 0.0074, 0.362, 0.4676], ["O", 0.4098, 0.5083, 0.5935], ["Y", 0.0232, 0.4973, 0.7944], ["O", 0.7397, 0.2098, 0.7831], ["O", 0.9405, 0.0084, 0.5622], ["O", 0.432, 0.2661, 0.4284], ["O", 0.7316, 0.4116, 0.4006], ["O", 0.9426, 0.6445, 0.6198], ["Ga", 0.8034, 0.9091, 0.4265], ["O", 0.3672, 0.5707, 0.413], ["O", 0.9847, 0.9865, 0.4523], ["O", 0.5923, 0.2021, 0.8619], ["O", 0.6796, 0.133, 0.2984], ["O", 0.6714, 0.5017, 0.4888], ["O", 0.5489, 0.4674, 0.3789], ["Y", 0.2486, 0.3184, 0.5456], ["Ga", 0.9894, 0.7038, 0.8463], ["O", 0.2188, 0.7464, 0.6124], ["Y", 0.1853, 0.1248, 0.6653], ["O", 0.9868, 0.9672, 0.6713], ["O", 0.2464, 0.005, 0.6198], ["Y", 0.1353, 0.2546, 0.2965], ["O", 0.9782, 0.3224, 0.8425], ["O", 0.7212, 0.8519, 0.7553], ["O", 0.7208, 0.6257, 0.5864], ["Y", 0.2151, 0.519, 0.468], ["Y", 0.3617, 0.6655, 0.7305], ["O", 0.9501, 0.658, 0.3952], ["Y", 0.5415, 0.0458, 0.8036], ["Ga", 0.5273, 0.7412, 0.2721], ["O", 0.5089, 0.6047, 0.6961], ["Ga", 0.5187, 0.3496, 0.4895], ["Y", 0.855, 0.1263, 0.8121], ["O", 0.3667, 0.7073, 0.2667], ["H", 0.7698, 0.4269, 0.2336], ["H", 0.6019, 0.6387, 0.2035], ["H", 0.0335, 0.8593, 0.2463], ["H", 0.1102, 0.4364, 0.2292], ["H", 0.0515, 0.3362, 0.8616], ["H", 0.1143, 0.8503, 0.9063], ["H", 0.9564, 0.977, 0.866], ["H", 0.5293, 0.1933, 0.8866]]}, "structure_after_r2scan": {"lattice_angstrom": [[12.271, 0.0, 0.0], [-6.135, 10.627, 0.0], [0.0, 0.0, 25.664]], "sites_fractional": [["Mo", 0.0826, 0.6418, 0.0614], ["Te", 0.7493, 0.3059, 0.9914], ["Te", 0.7482, 0.3036, 0.1324], ["Mo", 0.2499, 0.9728, 0.0619], ["Te", 0.9132, 0.6372, 0.9919], ["Te", 0.916, 0.6397, 0.1322], ["Mo", 0.0816, 0.1421, 0.0627], ["Te", 0.7489, 0.8061, 0.9914], ["Te", 0.7517, 0.8085, 0.1314], ["Mo", 0.2498, 0.4726, 0.0617], ["Te", 0.9153, 0.1396, 0.9915], ["Te", 0.914, 0.1397, 0.1328], ["Mo", 0.4156, 0.8068, 0.0622], ["Te", 0.0824, 0.4733, 0.9919], ["Te", 0.0819, 0.474, 0.1306], ["Mo", 0.4129, 0.3036, 0.062], ["Te", 0.082, 0.9757, 0.993], ["Te", 0.0824, 0.9732, 0.1315], ["Mo", 0.583, 0.6402, 0.0621], ["Te", 0.2479, 0.3057, 0.9917], ["Te", 0.2485, 0.3068, 0.1329], ["Mo", 0.749, 0.9734, 0.0617], ["Te", 0.4165, 0.6403, 0.9919], ["Te", 0.4146, 0.6399, 0.1316], ["Mo", 0.5821, 0.1395, 0.0618], ["Te", 0.2504, 0.8069, 0.9916], ["Te", 0.2489, 0.8066, 0.1326], ["Mo", 0.7501, 0.4709, 0.0625], ["Te", 0.4152, 0.1391, 0.9917], ["Te", 0.4154, 0.1384, 0.1325], ["Mo", 0.9152, 0.8051, 0.0615], ["Te", 0.5824, 0.4717, 0.9926], ["Te", 0.5818, 0.4693, 0.1312], ["Mo", 0.9143, 0.3049, 0.0618], ["Te", 0.5818, 0.9728, 0.9916], ["Te", 0.5824, 0.973, 0.1327], ["O", 0.4439, 0.4374, 0.502], ["Y", 0.9041, 0.0863, 0.6489], ["O", 0.8959, 0.5305, 0.841], ["O", 0.2628, 0.8782, 0.4797], ["Y", 0.7749, 0.5127, 0.6671], ["O", 0.9606, 0.7869, 0.8013], ["O", 0.3537, 0.3769, 0.3111], ["O", 0.0634, 0.8068, 0.9045], ["O", 0.3124, 0.7016, 0.5192], ["Ga", 0.3468, 0.838, 0.2994], ["Ga", 0.8524, 0.6529, 0.7625], ["O", 0.8128, 0.7058, 0.6991], ["Y", 0.8976, 0.3119, 0.2996], ["O", 0.0037, 0.4922, 0.3361], ["Ga", 0.8617, 0.0826, 0.5341], ["Ga", 0.288, 0.8313, 0.7901], ["Ga", 0.7612, 0.035, 0.3083], ["O", 0.56, 0.4016, 0.6834], ["Y", 0.5287, 0.7722, 0.4006], ["Y", 0.8361, 0.5373, 0.5493], ["O", 0.8704, 0.2587, 0.3851], ["O", 0.7208, 0.963, 0.3761], ["Y", 0.9389, 0.4577, 0.4168], ["Ga", 0.4644, 0.8564, 0.5188], ["O", 0.9619, 0.1315, 0.7412], ["O", 0.2197, 0.5133, 0.7722], ["O", 0.4189, 0.9978, 0.2786], ["O", 0.1164, 0.4136, 0.2646], ["O", 0.7415, 0.854, 0.6435], ["O", 0.5275, 0.1615, 0.6318], ["O", 0.1719, 0.7387, 0.3102], ["O", 0.1543, 0.3755, 0.3641], ["O", 0.2183, 0.1087, 0.5194], ["O", 0.9806, 0.3888, 0.724], ["O", 0.2596, 0.7899, 0.7202], ["Y", 0.5551, 0.4761, 0.298], ["O", 0.2278, 0.5502, 0.6693], ["O", 0.9305, 0.1455, 0.2935], ["O", 0.3475, 0.9888, 0.8204], ["Y", 0.3543, 0.3884, 0.4], ["O", 0.0137, 0.5441, 0.5285], ["O", 0.4833, 0.2068, 0.5259], ["O", 0.4781, 0.2885, 0.795], ["O", 0.8416, 0.066, 0.4642], ["Y", 0.9918, 0.9633, 0.7597], ["O", 0.1066, 0.2287, 0.643], ["O", 0.1872, 0.4522, 0.5556], ["O", 0.48, 0.805, 0.659], ["Ga", 0.6075, 0.8167, 0.8056], ["O", 0.9727, 0.0272, 0.8408], ["O", 0.0129, 0.8219, 0.5423], ["O", 0.6935, 0.8977, 0.2629], ["Ga", 0.3999, 0.1545, 0.5879], ["O", 0.6972, 0.7528, 0.4494], ["O", 0.5904, 0.7012, 0.332], ["O", 0.539, 0.7611, 0.5546], ["Y", 0.1863, 0.7871, 0.4004], ["Y", 0.3374, 0.633, 0.5978], ["Y", 0.9577, 0.6304, 0.3048], ["Y", 0.0998, 0.6354, 0.6757], ["Ga", 0.0529, 0.9803, 0.5188], ["Ga", 0.3584, 0.1225, 0.7797], ["O", 0.5051, 0.6484, 0.8007], ["O", 0.7671, 0.615, 0.3158], ["O", 0.5885, 0.6391, 0.238], ["Y", 0.1536, 0.7539, 0.5428], ["O", 0.4673, 0.0991, 0.7319], ["O", 0.7294, 0.226, 0.4996], ["Y", 0.7959, 0.7962, 0.2928], ["O", 0.9389, 0.5827, 0.7313], ["O", 0.4516, 0.8408, 0.7864], ["O", 0.1535, 0.7008, 0.8229], ["O", 0.6771, 0.9699, 0.8378], ["O", 0.7323, 0.0203, 0.5812], ["Y", 0.0251, 0.2253, 0.4194], ["Ga", 0.6123, 0.8714, 0.6106], ["O", 0.3573, 0.2707, 0.6125], ["Y", 0.2129, 0.5683, 0.3359], ["Ga", 0.4386, 0.4308, 0.6528], ["O", 0.7161, 0.3426, 0.7211], ["Y", 0.1453, 0.3633, 0.708], ["O", 0.4882, 0.9597, 0.5749], ["O", 0.9667, 0.8022, 0.2604], ["O", 0.5501, 0.9184, 0.4596], ["O", 0.2048, 0.0771, 0.7512], ["Y", 0.6936, 0.1182, 0.4309], ["Ga", 0.815, 0.2651, 0.7188], ["O", 0.2079, 0.321, 0.4643], ["O", 0.2013, 0.9742, 0.3955], ["Ga", 0.0608, 0.9829, 0.3872], ["Ga", 0.5852, 0.3151, 0.381], ["Y", 0.7581, 0.6128, 0.4051], ["Ga", 0.5459, 0.131, 0.3113], ["Y", 0.7045, 0.3709, 0.8115], ["Y", 0.5963, 0.6183, 0.5343], ["O", 0.1516, 0.5991, 0.416], ["O", 0.8926, 0.8741, 0.3668], ["O", 0.7656, 0.3903, 0.6034], ["O", 0.118, 0.1439, 0.3663], ["Ga", 0.0158, 0.3908, 0.5395], ["Ga", 0.5555, 0.247, 0.6932], ["Y", 0.9064, 0.8088, 0.6172], ["O", 0.9212, 0.2373, 0.5698], ["O", 0.5481, 0.1407, 0.3853], ["O", 0.8619, 0.4529, 0.2533], ["Y", 0.3877, 0.9311, 0.6523], ["O", 0.7696, 0.1544, 0.6672], ["O", 0.3722, 0.7964, 0.3672], ["O", 0.3276, 0.3621, 0.7101], ["Y", 0.4962, 0.4727, 0.7672], ["O", 0.5646, 0.2948, 0.3073], ["Ga", 0.6852, 0.7482, 0.701], ["Y", 0.6919, 0.1847, 0.5805], ["O", 0.6939, 0.5343, 0.7834], ["Y", 0.3339, 0.0731, 0.4611], ["O", 0.0215, 0.3707, 0.469], ["O", 0.4301, 0.515, 0.5961], ["Y", 0.0455, 0.4943, 0.7994], ["O", 0.7548, 0.2083, 0.7877], ["O", 0.9483, 0.0078, 0.5644], ["O", 0.4494, 0.2701, 0.4295], ["O", 0.7475, 0.4214, 0.4018], ["O", 0.9608, 0.6511, 0.6231], ["Ga", 0.8155, 0.9144, 0.4264], ["O", 0.3783, 0.5766, 0.4121], ["O", 0.9896, 0.9788, 0.4531], ["O", 0.6032, 0.2037, 0.8656], ["O", 0.6995, 0.1431, 0.2951], ["O", 0.6882, 0.5092, 0.4914], ["O", 0.5628, 0.474, 0.3805], ["Y", 0.2644, 0.3202, 0.5459], ["Ga", 0.0108, 0.7024, 0.8482], ["O", 0.2376, 0.7519, 0.6152], ["Y", 0.2036, 0.1291, 0.6676], ["O", 0.0062, 0.9696, 0.6733], ["O", 0.2728, 0.0158, 0.6222], ["Y", 0.1509, 0.2615, 0.299], ["O", 0.9971, 0.3195, 0.8471], ["O", 0.7378, 0.854, 0.7583], ["O", 0.7365, 0.6271, 0.5901], ["Y", 0.2299, 0.5265, 0.4693], ["Y", 0.3814, 0.6684, 0.7325], ["O", 0.9651, 0.6667, 0.3948], ["Y", 0.5593, 0.0471, 0.809], ["Ga", 0.5393, 0.7484, 0.2726], ["O", 0.5261, 0.6064, 0.6991], ["Ga", 0.5359, 0.3577, 0.4896], ["Y", 0.873, 0.1245, 0.8154], ["O", 0.3797, 0.7169, 0.2679], ["H", 0.782, 0.4235, 0.2365], ["H", 0.5804, 0.6317, 0.2007], ["H", 0.0439, 0.8623, 0.2439], ["H", 0.1275, 0.4454, 0.2295], ["H", 0.0601, 0.3298, 0.8721], ["H", 0.1453, 0.8758, 0.8948], ["H", 0.9711, 0.973, 0.8682], ["H", 0.5346, 0.1957, 0.8868]]}, "definitions": "The barrier for holes is the channel's valence edge less the insulator's, and that for electrons is the insulator's conduction edge less the channel's. By our own rule, the glass's valence edge passes over one filled level for every 20 anions, which in oxides usually puts it 0.2 to 0.7 eV under the highest, and with nitrogen can put it further. Its conduction edge passes over up to as many empty levels that are spread over fewer than ten atoms.", "run_times": ["r²SCAN and HSE06 on the channel in our DFT code, 2 runs (3 to 12 atoms): 17 to 235 s each on 16 vCPUs (AMD EPYC, Intel Xeon).", "melt, quench and vibrations of the glass with PET-MAD, 6 runs (105 atoms): 2,072 to 2,583 s each on 4 vCPUs (AMD EPYC).", "r²SCAN relaxation of the glass in our DFT code, 6 runs (105 atoms): 153 to 570 s each on 16 vCPUs (AMD EPYC, Intel Xeon).", "levels of the glass in our DFT code, once with HSE06 and twice with dielectric-dependent PBE0, 6 runs (105 atoms): 259 to 563 s each on 16 vCPUs (AMD EPYC, Intel Xeon).", "melt and quench of the film with PET-MAD, 16 runs (157 atoms): 2,466 to 3,402 s each on 4 vCPUs (AMD EPYC).", "relaxation of the sheet on the film with PET-MAD and D3, 16 runs (193 atoms): 459 to 888 s each on 4 vCPUs (AMD EPYC, Intel Xeon).", "r²SCAN+rVV10 relaxation of the stack in our DFT code, 15 runs (193 atoms): 101 to 223 s each on 16 vCPUs (AMD EPYC, Intel Xeon).", "r²SCAN+rVV10 relaxation of the stack in our DFT code, with no result as it stopped with an error, 2 runs: 400 to 484 s each on 16 vCPUs (AMD EPYC)."]}